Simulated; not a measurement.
{"formula": "Ca0.108Mg0.892O", "space_group": "Fm-3m", "property": "random alloy", "of": {"alloy": "Ca1-xMgxO", "x": 0.892}, "method": {"name": "r²SCAN on a special quasirandom cell of 130 atoms, at 0 K and without the entropy of mixing; the gap is HSE06's without spin–orbit coupling, self-consistent on one k-point, plus what a dense mesh adds in the end members, and with degenerate band edges averaged", "program": "The DFT code, and icet 4.0 for the arrangement", "known_error": "In our tests on four oxides of alkali or alkaline-earth metals to which it gave over 4 eV, HSE06 was 1.0 to 1.7 eV narrower than the measured band gap; in 15 alloys, mostly of tetrahedral semiconductors, its bowing was 0.2 eV off on average."}, "notes": ["The distances are means over each shared site's 6 nearest atoms.", "The formation energy is relative to fcc Ca, hcp Mg and O₂ molecules.", "Our list of phases has no other structure of this formula, so none was compared.", "In hindsight, the tests on four oxides probably overstate HSE06's error by about a fifth, since for Li₂O and CaO they set its indirect gap against a measured one that is probably direct. With its direct gaps for those two, HSE06 is about 0.8 to 1.35 eV too narrow."], "values": {"band_gap_eV": 6.26, "band_gap_with_spin_orbit_eV": 6.25, "gap_type": "direct", "valence_top_at": "Γ", "conduction_bottom_at": "Γ", "bowing_at_this_x_eV": 2.72, "end_members_gaps_in_this_structure_eV": {"CaO": 5.31, "MgO": 6.54}, "mixing_energy_meV_per_atom": 48.9, "interaction_parameter_eV_per_shared_site": 1.018, "formation_energy_eV_per_atom": -2.95, "density_g_per_cm3": 3.56, "volume_Å3_per_atom": 9.81, "volume_above_vegards_law_percent": 0.9, "mean_nearest_neighbour_distances_Å": {"Ca–O": 2.25, "Mg–O": 2.13}}, "structure": {"cell": {"a": 4.281}, "sites": [[{"Ca": 0.108, "Mg": 0.892}, "4a", 0, 0, 0], ["O", "4b", 0.5, 0.5, 0.5]], "relaxed_in": "r²SCAN", "starting_structure": "one between the relaxed CaO and MgO, both begun in the structure of CaO, which is a measured one from the Crystallography Open Database"}, "ground_state": {"method": "r²SCAN", "program": "dft", "energy_above_hull_meV_per_atom": 49}, "notes_on_the_results": {"notes": ["The bowing is of the gap at Γ, which is 6.31 eV in CaO and 6.54 in MgO.", "The structure is the supercell's average, in CaO's symmetry, and the atoms lie up to 0.19 Å from its sites. A learned potential took the relaxation's first steps, and DFT finished it."]}, "run_times": {"this_property": ["r²SCAN single point, 6 runs (2 atoms): from 3 s (7×7×7 k-mesh, spin-polarised) to 5 s (520 k-points) on 4 vCPUs, summing to 24 s.", "r²SCAN relaxation, 2 runs (2 atoms): 4 s (8×8×8 k-mesh, 5 steps) and 5 s (7×7×7 k-mesh, 4 steps) on 4 vCPUs.", "r²SCAN relaxation (130 atoms, 2×2×2 k-mesh, 4 steps): 62 s on 16 vCPUs (AMD EPYC).", "r²SCAN single point with band energies, 6 runs (2 atoms): from 2 s (7×7×7 k-mesh, bands at 73 k-points) to 4 s (65 k-points, bands at 2 k-points) on 4 vCPUs, summing to 20 s.", "r²SCAN single point with band energies (130 atoms, 1 k-point, bands at 1 k-point): 14 s on 16 vCPUs (AMD EPYC).", "The learned potential PET-MAD, first guess at the structure, which DFT may not use (2 atoms): 13 s on 4 vCPUs (AMD EPYC).", "The learned potential PET-MAD, relaxations of the shaken end members, with the choice of their supercell (130 atoms): 45 s on 4 vCPUs (AMD EPYC).", "HSE06 single point with band energies, 4 runs (2 atoms, bands at 2 k-points): from 4 s (7×7×7 k-mesh) to 6 s (65 k-points) on 16 vCPUs (AMD EPYC), summing to 20 s.", "icet and the learned potential PET-MAD, search for a special quasirandom structure, and its relaxation to start DFT from (130 atoms): 77 s on 4 vCPUs (AMD EPYC).", "r²SCAN+SOC single point with band energies, 2 runs (2 atoms, 65 k-points, bands at 2 k-points): 4 s each on 4 vCPUs (AMD EPYC).", "HSE06 single point with unfolded bands (130 atoms, 1 k-point, bands at 1 k-point): 7.9 min on 16 vCPUs (AMD EPYC).", "Together these used 2.8 vCPU-hours.", "Its runs, timed or not, include those on its pure end members."]}}